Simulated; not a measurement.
{"formula": "Ni15Zn4Ge", "space_group": "P4/mmm", "property": "magnetocrystalline anisotropy and orbital moments", "method": {"name": "r²SCAN with spin–orbit coupling, in the projected form, by second variation, summed by tetrahedra, without the spins' canting", "program": "dft", "known_error": "On 20 ferromagnetic metals in our tests, given their measured structures and orders, it had the measured easy direction for 16 and the anisotropy constant within a factor of two for 10, but another order can reverse its sign. r²SCAN has no unique form for spins that can tilt. On 60 random magnets with small cells, in the DFT code but with smearing, older PAW data and coarser k-meshes, the spin–orbit part in its multicollinear form, which we trust less, differed from the projected form's by a median of 21%, and had the other sign for 6."}, "notes": ["The anisotropy field is 2K/M, the magnetic hardness is √(K/μ₀M²), and the bound on the energy product is for a coercivity as large as that field.", "The anisotropy is for 0 K, and includes the dipolar energy. We haven't tested the orbital moments against measurements.", "An element's sites are numbered as they come in the structure.", "The remaining notes are on the crystal's structure and ground state.", "r²SCAN can give a metal moments that are too large, or that the real one lacks, and can choose the wrong order."], "values": {"anisotropy_constant_MJ_per_m3": 0.098, "anisotropy_energy_meV_per_magnetic_atom": 0.009, "easy_axis": "c", "direction_is_clear_of_the_k_point_error": true, "anisotropy_field_T": 0.73, "magnetic_hardness_parameter": 1.04, "bound_on_the_energy_product_kJ_per_m3": 23, "spin_magnetisation_T": 0.34, "orbital_moments_μB": {"spins along c": {"Ni1": 0.015, "Ni2": 0.033, "Ni3": 0.039, "Ni4": 0.043, "Ni5": 0.023, "Ni6": 0.033}, "spins along a": {"Ni1": 0.018, "Ni2": 0.038, "Ni3": 0.034, "Ni4": 0.031, "Ni5": 0.022, "Ni6": 0.038}}}, "structure": {"cell": {"a": 3.537, "c": 17.626}, "sites": [["Ni", "1a", 0, 0, 0], ["Ni", "2e", 0, 0.5, 0.5], ["Ni", "2g", 0, 0, 0.1995], ["Ni", "2g", 0, 0, 0.4], ["Ni", "4i", 0, 0.5, 0.0994], ["Ni", "4i", 0, 0.5, 0.3001], ["Zn", "2h", 0.5, 0.5, 0.2005], ["Zn", "2h", 0.5, 0.5, 0.4], ["Ge", "1c", 0.5, 0.5, 0]], "relaxed_in": "r²SCAN", "starting_structure": "a calculated one from the Alexandria database"}, "ground_state": {"method": "r²SCAN", "program": "dft", "energy_above_hull_meV_per_atom": 19, "magnetic_order": "ferromagnetic"}, "notes_on_the_results": {"notes": ["Spin–orbit coupling is added to the collinear state by second variation. In r²SCAN the spin moments within atomic spheres are Ni1 0.31, Ni2 0.54, Ni3 0.54, Ni4 0.53, Ni5 0.38, Ni6 0.54 μB.", "The easy axis is c. Spins at right angles to it, along a, cost 0.0090 meV per magnetic atom more, so K = 0.098 MJ/m³, to within about 0.023 from the k-points and how they are summed.", "In meV per magnetic atom, the energy along a less that along c is made of +0.0050 from spin–orbit coupling in second variation with smearing, +0.0041 from removing the smearing and −0.0001 from the dipolar fields between the atoms (without a sample's shape). Half the change in each element's spin–orbit energy is Ni +0.0050, Zn −0.0001, Ge +0.0003. That splits what two elements cause together equally between them, and would add up to the first part if second order were exact. The shares leave out what removing the smearing adds, so they are at best a rough guide to which element causes the anisotropy.", "Orbital moments are means over a site's atoms, projected on orthogonalised (Löwdin) atomic orbitals, in second variation, and positive where parallel to the atom's spin.", "The dipolar part is summed over the spin density of the run without spin–orbit coupling. It leaves out each atom's field on itself, taking an atom to be all the points that lie nearest to it.", "In its projected form, r²SCAN sees the spin density only along the direction that is being tested, so a tilt of the spins away from that direction has no exchange field. Symmetry lets the spins cant when they lie along some of these directions. The projected form leaves out the energy of that canting, which can exceed the whole anisotropy, and reverse its sign.", "The finest k-mesh has 2,904 points. The directions' energies are summed on it by tetrahedra, which have no smearing but converge more slowly with the k-mesh. The density, the spin and orbital moments and the elements' shares have a Gaussian smearing of 0.1 eV. The PAW data and the cutoff, of 528 eV, are the defaults of the DFT code."]}, "run_times": {"this_property": ["r²SCAN single point (20 atoms, 363 k-points, spin-polarised): 2.5 min on 8 vCPUs (Intel Xeon).", "NumPy and SciPy, dipolar sum over the spin density: 20 s on 8 vCPUs (Intel Xeon).", "r²SCAN single point with force-theorem magnetic anisotropy, continued from the converged state (20 atoms, 363 k-points, 2,904-point k-mesh for the non-self-consistent bands, spin-polarised): 25 min on 8 vCPUs (Intel Xeon).", "Together these used 3.7 vCPU-hours."]}}